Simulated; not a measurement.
{"formula": "Cs2LiYbAt6", "space_group": "Fm-3m", "property": "magnetic ground state among collinear orders", "method": {"name": "r²SCAN+rVV10", "program": "dft", "known_error": "On compounds of Ce, Yb and the actinides in our tests, it told rightly whether a magnet has a net moment or is an antiferromagnet in 29 of 41, and gave moments to 30 of 43 that have no magnetic order."}, "notes": ["The moments are spins alone, and a site's is that within a sphere whose radius is about 0.4 of its atom's shortest bond.", "Nearly all the compounds of At from which the hull is built are copies of like elements' compounds, so a missing competing phase is likelier than usual.", "r²SCAN binds trivalent Yb too weakly, by about 0.6 eV for each Yb atom beyond its usual error, and divalent YbCl₂ by 0.4, in our tests against measurement. It also puts Yb's filled 4f levels too high, which narrows the gap of a compound of divalent Yb or closes it. Spin–orbit coupling, left out unless a result names it, is strong in At. In our r²SCAN tests it raised four astatides' formation energies by 0.2 eV per At atom, lowered KAtF₄'s by as much, and narrowed the astatides' gaps by up to 0.9 eV.", "r²SCAN+rVV10 can give a metal moments that are too large, or that the real one lacks, and can choose the wrong order."], "caution": "Some of these results are doubtful; see the notes after them.", "values": {"magnetic_order": "antiferromagnetic", "kind_of_order_is_decided_in_this_method": false, "net_moment_μB_per_formula_unit": 0.0, "site_moments_μB": {"Yb": [0.53, -0.53]}, "list_of_orders": [{"order": "the ground state's order (spins opposed in 2/3 of the Yb–Yb pairs at 8.59 Å)", "energy_meV_per_magnetic_atom": -44}, {"order": "spins opposed in half of the Yb–Yb pairs at 8.59 Å", "energy_meV_per_magnetic_atom": -22}, {"order": "parallel spins", "energy_meV_per_magnetic_atom": 0}, {"order": "no moments", "energy_meV_per_magnetic_atom": 77}]}, "structure": {"cell": {"a": 12.148}, "sites": [["Cs", "8c", 0.25, 0.25, 0.25], ["Li", "4a", 0, 0, 0], ["Yb", "4b", 0.5, 0.5, 0.5], ["At", "24e", 0.2462, 0, 0]], "relaxed_in": "r²SCAN+rVV10", "starting_structure": "a guess, made by putting other elements into another crystal's structure, with its cell estimated from like compounds, by learned potentials and a fit to DFT's volumes"}, "ground_state": {"method": "r²SCAN+rVV10", "program": "dft", "energy_above_hull_meV_per_atom": 17}, "notes_on_the_results": {"notes": ["By their coarse meshes of k-points, the list's energies can be several meV off.", "One compound that might be among its lowest competing phases, Yb₆At₁₃ (structure by analogy, space group P-1, with 38 atoms in its primitive cell), went uncalculated, so the energy above the hull may be too low.", "The magnetic order is undecided, since the states that were compared may fill their orbitals differently. The values are for the one that ends lowest. Spins are opposed in 2/3 of the Yb–Yb pairs at 8.59 Å and in none at 12.15 Å. The spins form alternating (100) layers, 6.1 Å apart. With its spins parallel, the net moment is 0.88 μB per formula unit, which counts the spin outside the spheres too.", "This is the lowest state found from four collinear starts. The list's distances and energies, per Yb, are from rougher runs with fewer k-points, on the structure relaxed from parallel spins. With the two compared states relaxed and with the full k-points, this state lies 54 meV per Yb below parallel spins.", "In our runs on such 4f spins, the parallel order and the best opposed one mostly lie within a few meV, so a difference this large probably comes from another filling of the 4f orbitals. So the order is in doubt.", "In its magnetic order, a distortion shifts atoms by up to 0.01 Å, which is averaged out in the structure that is given.", "Its bands and formation energy have no values with spin–orbit coupling, since the run with it ended with other moments than the run without, which may or may not be the coupling's doing.", "The sizes of their spin moments in μB with the coupling, and in brackets without it, are: Yb 0.34 (0.53), net 0.42 (0.00) per formula unit."]}}